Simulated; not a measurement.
{"formula": "Ag2ThI8", "space_group": "C2/m", "property": "one free layer's structure and bands, and the energy to peel it off the crystal", "method": {"name": "r²SCAN+rVV10, with HSE06 for the gap that is marked so", "program": "dft", "known_error": "In our tests its exfoliation energies lay within the wide scatter of measurements for three crystals and 35% under the one measurement for a fourth, the gaps of 11 monolayers were on average a fifth narrower than tunnelling spectra give on a substrate (which itself narrows them), and the ionisation energies of three dichalcogenides were within 0.15 eV of the usual values on a substrate, so that with the narrow gaps their affinities came out 0.4 to 0.6 eV too large, while wide-gap BN's ionisation energy was 1.5 eV too small. Those tests were all without HSE06."}, "notes": ["Here k is in the reciprocal vectors of the layer's cell.", "The layer's other figures leave out spin–orbit coupling.", "The shortest contact between the crystal's layers is I–I.", "The layer was relaxed with about 14 Å of vacuum between its images, keeping its symmetry, and wasn't tested for distortions or unstable vibrations. Its cell is converged to about 0.3% by its stress, with any steps made between relaxations in fixed cells.", "The space group and the ground state are the bulk crystal's, as are the sizes of the errors in the later notes, though their warnings about the method hold for the layer too.", "The remaining notes are on the crystal's structure and ground state.", "The gap of a halide in r²SCAN+rVV10 is typically 25 to 35% too narrow, by our tests.", "With spin–orbit coupling a gap in r²SCAN+rVV10 is usually too narrow, so it needn't be nearer the real one than the gap without."], "caution": "Some of these results are doubtful; see the notes after them.", "structure": {"free_layer": {"layer_group_in_its_standard_setting": "p112/m", "cell": {"a": 7.254, "b": 11.63, "gamma": 107.67}, "columns": ["element", "x", "y", "height_Å"], "atoms": [["Ag", 0.3898, 0.8637, 0.0], ["Ag", 0.6102, 0.1363, 0.0], ["Th", 0.0, 0.0, 0.0], ["I", 0.205, 0.9086, -2.273], ["I", 0.795, 0.0914, -2.273], ["I", 0.1862, 0.574, 0.0], ["I", 0.3211, 0.2474, 0.0], ["I", 0.6789, 0.7526, 0.0], ["I", 0.8138, 0.426, 0.0], ["I", 0.205, 0.9086, 2.273], ["I", 0.795, 0.0914, 2.273]], "relaxed_in": "r²SCAN+rVV10"}, "bulk_crystal": {"cell": {"a": 11.712, "b": 11.705, "c": 7.168, "beta": 107.23}, "sites": [["Ag", "4i", 0.1354, 0, 0.6073], ["Th", "2a", 0, 0, 0], ["I", "4i", 0.2477, 0, 0.3176], ["I", "4i", 0.4196, 0, 0.8177], ["I", "8j", 0.0901, 0.1944, 0.7923]], "relaxed_in": "r²SCAN+rVV10", "starting_structure": "a calculated one from the Alexandria database"}}, "values": {"exfoliation_energy_meV_per_Å2": 10.4, "exfoliation_energy_meV_per_atom": 76, "layer_band_gap_eV": 1.81, "layer_gap_is_direct": null, "layer_least_direct_gap_eV": 1.82, "layer_least_direct_gap_at": "k = (0, 0.5)", "layer_band_gap_hse06_eV": 2.47, "layer_band_gap_with_spin_orbit_eV": 1.65, "layer_ionisation_energy_eV": 6.4, "layer_electron_affinity_eV": 4.6, "layer_magnetic_order": "none", "layer_thickness_between_outermost_nuclei_Å": 4.55, "layer_strain_when_freed_percent": {"least": -0.9, "greatest": 1.2}, "layer_spacing_in_the_crystal_Å": 5.85, "shortest_contact_between_layers_Å": 4.13}, "ground_state": {"method": "r²SCAN+rVV10", "program": "dft", "energy_above_hull_meV_per_atom": 45, "magnetic_order": "none"}, "notes_on_the_results": {"notes": ["The layer's gap comes out indirect, with its valence top at k = (0, 0.5) and its conduction bottom at k = (0.5, −0.5), but by under 0.1 eV, too little for the method to settle.", "In HSE06, by the DFT code, at the same positions and without spin–orbit coupling, the layer's gap is 2.47 eV, direct or nearly so. The crystal's gap in HSE06 is 2.28 eV.", "In the DFT code's r²SCAN+rVV10, the layer's gap is 1.65 eV with spin–orbit coupling and 1.81 eV without.", "The remaining notes are on the crystal's structure and ground state.", "The crystal's relaxation moved far from the starting structure."]}, "run_times": {"this_property": ["r²SCAN+rVV10 single point, 5 runs (11 atoms): from 23 s (40 k-points) to 29 s (8 k-points, cell with vacuum) on 4 vCPUs (Intel Xeon), summing to 2.2 min.", "r²SCAN+rVV10 single point, 4 runs (11 atoms, 40 k-points): 4 to 10 s each on 16 vCPUs, summing to 23 s.", "r²SCAN+rVV10 relaxation in a fixed cell, 6 runs (11 atoms, 8 k-points, cell with vacuum): from 10 s (4 steps) to 30 s (5 steps) on 16 vCPUs, summing to 2.4 min.", "r²SCAN+rVV10 single point with band energies, 6 runs (11 atoms, 8 k-points, cell with vacuum): from 10 s (bands at 20 k-points) to 49 s (bands at 29 k-points) on 16 vCPUs, summing to 2.2 min.", "HSE06 single point with band energies (11 atoms, 6 k-points, bands at 3 k-points, cell with vacuum): 17 s on 32 vCPUs (AMD EPYC).", "HSE06 single point with band energies (11 atoms, 24 k-points, bands at 4 k-points): 52 s on 16 vCPUs (Intel Xeon).", "r²SCAN+rVV10+SOC single point with band energies, 2 runs (11 atoms, 6 k-points, cell with vacuum): 25 s (with a search for the band edges over many further k-points) and 41 s (bands at 12 k-points) on 16 vCPUs.", "Together these used 2.1 vCPU-hours."]}}